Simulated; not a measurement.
{"formula": "InAsS3", "space_group": "Pnma", "property": "surface energy and band edges", "of": {"face": "(0 0 1)", "termination": "S, with As at 0.87 Å beneath it as cut"}, "method": {"name": "r²SCAN+rVV10 on a slab, with HSE06 for the band edges that are marked so", "program": "dft", "known_error": "In our tests on ten faces, ionisation energies were on average 0.4 eV off in HSE06 and 0.8 in r²SCAN, and up to 1.1 and 1.7 too low (MgO), and seven faces' affinities 0.3 and 0.4 eV off on average, and up to 0.9 and 1.2; the surface energy is untested."}, "notes": ["Layers, chains or molecules can stay where the learned potential left them, with forces under the limit, so the outer atoms' moves are unsure.", "The cut breaks no bond between nearest neighbours.", "The slab is bare and stoichiometric. A learned potential (PET-OMat) chose its cut and starting positions, from which r²SCAN+rVV10 relaxed it, with its middle held. A reconstruction may have been missed.", "The remaining notes are on the crystal's structure and ground state.", "The gap in r²SCAN+rVV10 is typically 20 to 30% too narrow, by our tests."], "structure": {"cell": {"a": 9.501, "b": 3.68, "c": 13.216}, "sites": [["In", "4c", 0.1467, 0.25, 0.0414], ["As", "4c", 0.0479, 0.25, 0.634], ["S", "4c", 0.0011, 0.25, 0.8794], ["S", "4c", 0.1583, 0.25, 0.4807], ["S", "4c", 0.3162, 0.25, 0.2001]], "relaxed_in": "r²SCAN+rVV10", "starting_structure": "a guess, made by putting other elements into another crystal's structure, and relaxing or resizing it with learned potentials", "slab": {"atoms": 40, "thickness_A": 26.4, "surface_cell": {"a": 3.68, "b": 9.5, "gamma": 90.0}}}, "values": {"surface_energy_J_per_m2": 0.16, "ionisation_energy_eV": 6.3, "electron_affinity_eV": 5.19, "ionisation_energy_hse06_eV": 6.6, "electron_affinity_hse06_eV": 4.94, "gap_at_face_eV": 1.11, "tensile_surface_stress_averaged_over_directions_N_per_m": 0.4, "outer_atoms_move_out_from_slab_middle_A": {"S": 0.06}}, "ground_state": {"method": "r²SCAN+rVV10", "program": "dft", "energy_above_hull_meV_per_atom": 43, "magnetic_order": "none"}, "notes_on_the_results": {"notes": ["The remaining notes are on the crystal's structure and ground state.", "An estimate puts this formula's other structure higher. It rests on a stored DFT result in the DFT code's r²SCAN, shifted by a fit to the scale of the DFT code's r²SCAN+rVV10. Only the shift depends on a structure that a learned potential relaxed."]}, "run_times": {"this_property": ["The learned potential PET-OMat, first guess at the structure, which DFT may not use (20 atoms): 12 s on 4 vCPUs (AMD EPYC).", "The learned potential PET-OMat, screening and relaxations of candidate slabs, 3 runs (at most 128 atoms): from 1.9 min (1 face) to 5.9 min (13 faces) on 16 vCPUs (AMD EPYC), summing to 9.8 min.", "r²SCAN+rVV10 relaxation in a fixed cell, 6 runs (cell with vacuum): from 20 s (20 atoms, 10 k-points, 7 steps) to 1.9 min (100 atoms, 6 k-points, 8 steps) on 16 vCPUs (AMD EPYC), summing to 5.2 min.", "r²SCAN+rVV10 single point, 3 runs (20 atoms): from 16 s (36 k-points) to 27 s (18 k-points, cell with vacuum) on 4 vCPUs (AMD EPYC), summing to 62 s.", "r²SCAN+rVV10 single point, 9 runs: from 11 s (20 atoms, 72 k-points) to 77 s (100 atoms, 8 k-points, cell with vacuum) on 16 vCPUs (AMD EPYC), summing to 4.4 min.", "r²SCAN+rVV10 single point with band energies, 3 runs (cell with vacuum): from 40 s (40 atoms, 18 k-points, bands at 21 k-points) to 2.5 min (100 atoms, 8 k-points, bands at 15 k-points) on 16 vCPUs (AMD EPYC), summing to 4.6 min.", "r²SCAN+rVV10 single point with band energies, 2 runs (20 atoms, bands at 1 k-point): 15 s (24 k-points) and 18 s (32 k-points) on 4 vCPUs (AMD EPYC).", "HSE06 single point with band energies (20 atoms, 32 k-points, bands at 4 k-points): 33 s on 32 vCPUs (AMD EPYC).", "HSE06 single point, 3 runs (cell with vacuum): from 24 s (20 atoms, 8 k-points) to 4.3 min (60 atoms, 5 k-points) on 16 vCPUs (AMD EPYC), summing to 6.2 min.", "Together these used 8.5 vCPU-hours.", "These runs were for 3 cuts of its faces together."]}}